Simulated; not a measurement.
{"property": "binding of a point defect to a dislocation", "host": "SiC", "host_structure": "4H", "dislocation": "basal 90° Shockley partial", "burgers_vector": "1/3⟨1-100⟩, 1.78 Å long", "line": "⟨11-20⟩", "glide_plane": "(0001)", "core": "C core", "form": "glide set, with the double-period reconstruction", "defect": "interstitial He", "series": ["Interstitials at the basal 90° Shockley partial (C core; double period) in 4H-SiC, by defect", "Interstitial He at the dislocations of 4H-SiC, by dislocation"], "definition": "The defect's energy in the perfect crystal less that at its best place found at the core, each over the same cell without it, so that a positive value means attraction. The defect is defined by the atoms added and removed, and may take any shape. The main value has the Fermi level at the middle of each method's own gap, and on each side the charge that HSE06 makes stable there, among those found. The cores' own bands keep their filling.", "cell": "A periodic cell of 896 atoms, 12.3 Å long along the line, has two straight dislocations of opposite sign, joined by a ribbon of single Shockley stacking fault. Each lies 19 Å from the nearest other, and the cell was strained to cancel its mean stress, except along the line. The two cores are chemically unlike. One dislocation takes the defect.", "method": "Plane-wave PAW DFT in our DFT code, at 0 K, with no vibrations or spin–orbit coupling. Every run has a cutoff of 330 eV (the middle of its fade, and below the program's default for many elements) and Gaussian smearing of 0.01 eV. r²SCAN relaxed the structures, at its own lattice. The values in HSE06 and a dielectric-dependent r²SCAN hybrid (15.1% exact exchange, which is 1/ε∞ in r²SCAN) are single points on those. Each supercell's energy follows our DFT code's search for lower electronic states, magnetic ones included. The reference is a perfect supercell of 896 atoms with the same length along the line. Forces are under 0.02 eV/Å, at the k-point (¼, ¼, ¼). Charged cells have Kumagai and Oba's correction, with r²SCAN's static permittivity (a mean of 10.0), and the two cells are aligned by the potential at the atoms farthest from the cores. A charge counts only where our own test finds its carriers bound to the defect, and not spread through the cell or along a core. A carrier that only a hybrid's own relaxation would trap is missed.", "search": "At the core the learned potential PET-MAD made 96 relaxations, from unlike hollows and other places and from random leaps. At each charge of the main search another learned potential relaxed 76 starts. DFT relaxed 15 structures: the lowest of those, and at other charges its own lowest and some with a bond opened. The perfect crystal was searched likewise, with 2 in DFT.", "known_errors": "This kind of calculation missed its small check against measurements. In Si, r²SCAN binds neutral O 44% and neutral B 90% more strongly than measured, and neutral Au 53% more weakly, though measurements average over sites. A weaker check of sites, mostly against images of nitride alloys, passed with 9 of 10: in eight cases in GaN, AlN and diamond (four from one experiment) r²SCAN puts the solute on the observed side of the core, as its size alone would, and in GaN it picks the dislocation that gathers more Al, but not the one that gathers more Mg. Binding energies in other hosts, and the charge levels, are unchecked. In 15 repeats, a cell with 1.8 times the atoms changed r²SCAN's binding by 0.025 eV (3%) on average, and by up to 0.08 eV (20%) for a charged dopant in GaAs. In 5, a longer line changed it by 0.016 eV (1%) on average. In 29 random cases, two searches from different seeds, one twice as wide and neither with exchanges of atoms, gave main values within 0.05 eV in 25. For a vacancy and an interstitial in SiC they differed by 0.6 and 0.7 eV (19 and 66%). In 6 cases the energy at some charge differed by over 0.1 eV, so the other charges and the levels are less sure. On 67 bindings in 14 semiconductors, r²SCAN in VASP differed by 0.024 eV (2%) on average, and at most by 0.18 eV (43%), for Cu in InP. That leaves out five in which VASP ended in another spin state, and those in which it gave no value. In 58 tests of r²SCAN, PBEsol and RPBE on small cells, these settings gave forces within 0.5% of those at 600 eV with the default cores.", "charge": {"at_the_core": 0, "in_the_perfect_crystal": 0}, "binding_energy_eV": {"r²SCAN": 0.63, "HSE06": 0.61, "dielectric-dependent r²SCAN hybrid": 0.63}, "agreement": "All find attraction. They span 0.02 eV, or 3% of their mean size.", "by_charge": {"+2": {"r²SCAN at the core": "leaves holes in a band", "r²SCAN in the perfect crystal": "not calculated"}, "0": {"r²SCAN at the core": "4 Si + 6 C at 2.06–2.48 Å, 0.0 μB", "r²SCAN in the perfect crystal": "6 Si + 6 C at 2.01–2.46 Å, 0.0 μB", "binding_eV": {"r²SCAN": 0.63, "HSE06": 0.61}}, "−1": {"r²SCAN at the core": "4 Si + 6 C at 2.14–2.46 Å, 1.0 μB, but not stable while the clean core is neutral, so the core itself may hold these carriers", "r²SCAN in the perfect crystal": "not calculated"}, "−2": {"r²SCAN at the core": "4 Si + 6 C at 2.12–2.44 Å, 0.0 μB, but not stable while the clean core is neutral, so the core itself may hold these carriers", "r²SCAN in the perfect crystal": "not calculated"}}, "charge_levels": {"about": "Transitions between the charges that count, in eV above the perfect crystal's valence edge, so with no shallow, hydrogen-like ones. HSE06 has only the charges that r²SCAN makes stable, or nearly so, in or near its gap, at the core or in the crystal. The core's are given only within the window in which the clean core stays neutral, as judged by the clean array's bands and by opening a bond to trap two carriers.", "r²SCAN": {"crystal's_gap": 2.61, "in_the_perfect_crystal": "none found", "window": [0.48, 2.4], "at_the_core": "none found", "binding_eV_with_the_Fermi_level_at_the_window's_ends": [0.63, 0.63]}, "HSE06": {"crystal's_gap": 3.14, "in_the_perfect_crystal": "none found", "window": [0.49, 2.91], "at_the_core": "none found", "binding_eV_with_the_Fermi_level_at_the_window's_ends": [0.61, 0.61]}}, "by_place": {"about": "r²SCAN's binding at each unlike place that it relaxed, with the charge 0 there and in the perfect crystal.", "columns": ["x from the core's middle (Å)", "y", "the clean site's volume (% over the crystal's)", "nearest atoms", "binding (eV)"], "rows": [[1.0, 1.2, 3.6, "4 Si + 6 C at 2.06–2.48 Å", 0.63], [-1.1, 1.0, 2.4, "4 Si + 5 C at 1.98–2.33 Å", 0.33], [-1.2, -0.8, -1.4, "3 Si + 4 C at 1.88–2.29 Å", 0.19], [3.8, 1.5, 2.7, "4 Si + 6 C at 1.95–2.43 Å", 0.05]]}, "structures_in_r²SCAN": {"about": "Of the main states. Atoms are given in Å from the guest, with z along the line, and at the core y normal to (0001). The crystal's nearest neighbours are 1.89 Å apart. An interstitial's clean site is the six nearest atoms of the clean cell. A Löwdin charge depends on its basis, and suits only a comparison of the two places.", "clean_core": {"period_ang": 6.16, "in_6.16_ang_of_line": {"rings_of_3_4_5_or_7_atoms": {"5": 4, "7": 8}, "atoms_without_their_four_usual_neighbours": {"C bonded to 1 C and 3 Si": 4}}, "shortest_and_longest_bonds_ang": {"Si–C": [1.82, 2.0], "C–C": [1.68, 1.69]}, "least_and_greatest_bond_angle_deg": [92, 136]}, "at_the_core": {"ang_from_the_core's_middle": 1.6, "side": "away from the extra half-plane (stretched)", "clean_site's_Voronoi_volume_percent_over_the_crystal's": 3.6, "electron's_potential_energy_at_the_clean_site_over_the_far_atoms'_eV": -0.27, "nearest_atoms": "4 Si + 6 C at 2.06–2.48 Å", "host_atoms_that_moved_over_0.3_bonds": 0, "Lowdin_charge_e": 0.1, "moment_added_to_the_cell_muB": 0.0, "atoms": ["He 0.00 0.00 0.00", "Si 1.97 -0.62 0.00", "Si -1.64 -0.62 1.13", "Si -0.53 -0.64 -2.01", "C -1.16 1.27 1.35", "C 1.78 1.30 -0.09", "C -1.68 -1.35 -0.72", "C -0.95 1.26 -1.77", "C 1.24 -1.25 -1.59", "C 1.13 -1.36 1.65", "Si 0.77 1.87 1.43", "Si 0.84 1.93 -1.66", "C -0.44 -1.38 2.32", "Si -1.99 1.89 -0.20", "Si -1.12 -3.18 -0.28"]}, "in_the_perfect_crystal": {"nearest_atoms": "6 Si + 6 C at 2.01–2.46 Å", "host_atoms_that_moved_over_0.3_bonds": 0, "Lowdin_charge_e": 0.11, "moment_added_to_the_cell_muB": 0.0, "relaxation_volume_from_the_cell's_pressure_ang3": 3.5, "atoms": ["He 0.00 0.00 0.00", "Si -0.91 -0.85 1.58", "Si -0.91 -0.85 -1.58", "Si 1.82 -0.85 0.00", "C -0.90 1.06 1.56", "C -0.90 1.06 -1.56", "C 1.81 1.06 0.00", "C 0.89 -1.47 1.55", "C 0.89 -1.47 -1.55", "C -1.79 -1.47 0.00", "Si 0.89 1.69 1.55", "Si 0.89 1.69 -1.55", "Si -1.79 1.69 0.00"]}}, "run_times": ["r²SCAN relaxation of the host alone in the dipole's cell, with a search for lower electronic states, in our DFT code (896 atoms): 516 s on 32 vCPUs (AMD EPYC).", "a search of a defect's sites and shapes, with the learned potential PET-MAD, 2 runs (896 atoms): 390 to 410 s each on 16 vCPUs (AMD EPYC).", "r²SCAN relaxation of the defect in the dipole's cell, with a search for lower electronic states, in our DFT code, 15 runs (897 atoms): 31 to 173 s each on one H100.", "relaxations with a learned potential, and not DFT, 7 runs (897 atoms): 14 to 39 s each on one shared H100.", "r²SCAN relaxation of the host after the guest has left, in the dipole's cell, with a search for lower electronic states, in our DFT code, 2 runs (896 atoms): 35 to 37 s each on one H100.", "HSE06 single point of the defect in the dipole's cell, with a search for lower electronic states, in our DFT code, 3 runs (897 atoms): 62 to 85 s each on one H100.", "HSE06 single point of the host alone in the dipole's cell, with a search for lower electronic states, in our DFT code (896 atoms): 58 s on one H200.", "r²SCAN relaxation of carriers that the clean core traps, in the dipole's cell, with a search for lower electronic states, in our DFT code, 2 runs (896 atoms): 707 to 1,144 s each on 32 vCPUs (AMD EPYC).", "HSE06 single point of carriers that the clean core traps, in the dipole's cell, with a search for lower electronic states, in our DFT code (896 atoms): 91 s on one H200.", "dielectric-dependent r²SCAN hybrid single point of the defect in the dipole's cell, with a search for lower electronic states, in our DFT code (897 atoms): 89 s on one H100.", "dielectric-dependent r²SCAN hybrid single point of the host alone in the dipole's cell, with a search for lower electronic states, in our DFT code (896 atoms): 86 s on one H100.", "r²SCAN relaxation of the host alone in the perfect supercell, with a search for lower electronic states, in our DFT code (896 atoms): 455 s on 32 vCPUs (AMD EPYC).", "r²SCAN relaxation of the defect in the perfect supercell, with a search for lower electronic states, in our DFT code, 2 runs (897 atoms): 31 s each on one H100.", "HSE06 single point of the defect in the perfect supercell, with a search for lower electronic states, in our DFT code (897 atoms): 62 s on one H100.", "HSE06 single point of the host alone in the perfect supercell, with a search for lower electronic states, in our DFT code (896 atoms): 61 s on one H200.", "dielectric-dependent r²SCAN hybrid single point of the defect in the perfect supercell, with a search for lower electronic states, in our DFT code (897 atoms): 87 s on one H100.", "dielectric-dependent r²SCAN hybrid single point of the host alone in the perfect supercell, with a search for lower electronic states, in our DFT code (896 atoms): 88 s on one H100."]}